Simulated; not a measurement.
{"formula": "WMo2Se2S4", "space_group": "P3m1", "property": "point defect", "of": {"defect": "S vacancy", "site": ["S", "1b", "1/3", "2/3", 0.4248]}, "method": {"name": "HSE06 supercell at one k-point, with the atoms held where r²SCAN+rVV10 left them after a search in PBEsol, and corrected for its size", "program": "VASP 6.6.1, with our DFT code for the band gap and the permittivities, and pydefect 0.10.1 for the correction", "known_error": "Seven anion vacancies' levels were 0.5 eV from measured ones on average."}, "caution": "Some of these results are doubtful; see the notes after them.", "structure": {"cell": {"a": 3.212, "c": 19.619}, "sites": [["W", "1a", 0, 0, 0], ["Mo", "1a", 0, 0, 0.3461], ["Mo", "1b", "1/3", "2/3", 0.6725], ["Se", "1a", 0, 0, 0.5864], ["Se", "1a", 0, 0, 0.7587], ["S", "1b", "1/3", "2/3", 0.0789], ["S", "1b", "1/3", "2/3", 0.2674], ["S", "1b", "1/3", "2/3", 0.4248], ["S", "1b", "1/3", "2/3", 0.921]], "relaxed_in": "r²SCAN+rVV10", "starting_structure": "a calculated one from the Alexandria database"}, "values": {"host_band_gap_eV": 1.15, "stable_charges": [0, -1], "transition_levels": [{"charges": "0/-1", "above_valence_band_eV": 0.84, "below_conduction_band_eV": 0.31}]}, "ground_state": {"method": "r²SCAN+rVV10", "program": "our DFT code", "energy_above_hull_meV_per_atom": 20, "magnetic_order": "none"}, "notes_on_the_results": {"notes": ["Charges from +2 to −2 were calculated, in a supercell of 81 atoms whose images lie 9.6 Å apart. There, at one mean-value k-point, away from Γ, VASP relaxed eleven defect structures with PBEsol, and then, with r²SCAN+rVV10, the best at each charge that the defect held. A relaxation stops, often at its first step in the second functional, once it is predicted to gain under 4 meV more in the first or 8 meV in the second, and that gain is counted. One that runs out of steps may have up to 50 meV left. The size correction (after Kumagai and Oba) uses a static permittivity taken as 5.2 to 14.5 by axis. In our DFT code's perturbation theory with r²SCAN a polar vibration is too near zero in frequency to fix the permittivity, and that vibration is taken as real and very soft. Of three sites it is on the one that is lowest at a charge of +2, by 0.22 and 0.26 eV in PBEsol. Its other charges were started only there, and on another site its levels may differ. Of the four sites that S has, only three were calculated.", "VASP then ran HSE06 on three of the defect's structures and on the perfect cell, with the atoms held. Those are the states that were stable in r²SCAN or might become so, and the hybrid hasn't tested any other charge. The valence-band top is the perfect cell's highest level, moved by r²SCAN's step from its k-point to the true top, and the gap of 1.1 eV is HSE06's by our DFT code. These values leave out spin–orbit coupling, which narrows the ground state's gap by 0.02 eV.", "As the Fermi level rises through the gap, the defect's charge goes from 0 to −1. (0/−1) lies 0.84 eV above the valence-band top and 0.31 eV below the conduction-band bottom. No positive state was found to be stable in the gap.", "Counting from the valence-band top, the study from r²SCAN+rVV10's energies, in the same gap, has (0/−1) at 0.90 eV.", "At a charge of 0, its 3 nearest Mo (at first 2.41 Å away) move about 0.05 Å inwards. At a charge of −1, with one unpaired electron and 87% of the atoms' spin on three Mo, its 3 nearest Mo (at first 2.41 Å away) move by under 0.05 Å on average.", "The remaining notes are on the crystal's structure and ground state.", "At its size, the gap in r²SCAN+rVV10 is typically 20 to 40% too narrow, by our tests, and can be under half the real one."]}, "run_times": {"this_property": ["Our DFT code, r²SCAN single point, 2 runs (9 atoms): 10 s (98 k-points) and 17 s (288 k-points) on 4 vCPUs (AMD EPYC).", "Our DFT code, r²SCAN single point with band energies (9 atoms, 200 k-points, bands at 122 k-points): 13 s on 16 vCPUs (AMD EPYC).", "Our DFT code, r²SCAN single point with band energies, 2 runs (9 atoms, 200 k-points): 15 s (bands at 9 k-points) and 26 s (bands at 50 k-points) on 4 vCPUs (AMD EPYC).", "Our DFT code, HSE06 single point with band energies (9 atoms, 144 k-points, bands at 4 k-points): 2.1 min on 16 vCPUs (AMD EPYC).", "Our DFT code, HSE06 single point (9 atoms, 144 k-points): 59 s on 16 vCPUs (Intel Xeon).", "Our DFT code, r²SCAN single point with band energies (9 atoms, 144 k-points, bands at 4 k-points): 9 s on 4 vCPUs (AMD EPYC).", "Our DFT code, r²SCAN DFPT Γ-point phonons, permittivity and Born charges with their ground state (9 atoms, 200 k-points, further k-points of its own for the field's response): 36 s on 16 vCPUs (AMD EPYC).", "pydefect, finite-size charge corrections, 13 runs: 2 to 4 s each on 4 vCPUs, summing to 36 s.", "Its runs, timed or not, include those on the perfect crystal, and the semilocal search for the defect's structures."]}}